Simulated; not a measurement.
{"formula": "Rb2GaTiBr6", "space_group": "P2_1/c", "property": "magnetic ground state among collinear orders", "method": {"name": "r²SCAN+U+rVV10 (U = 1.4 eV on Ti)", "program": "dft", "known_error": "On oxides and halides with a U in our tests, it told rightly whether a magnet has a net moment or is an antiferromagnet in 158 of 184, missed measured ordered moments by 0.3 μB on average, and gave an order to 10 of 11 that really have none. Its competing phases and elements may have used any of our builds. Put on one zero, their energies agreed within 0.13 meV per atom in nine of ten, but about one magnetic run in fifty ended in another state."}, "notes": ["The moments are spins alone, and a site's is that within a sphere whose radius is about 0.4 of its atom's shortest bond.", "In our tests on five chlorides and bromides, the gap in r²SCAN with a U was up to 1.5 eV too narrow.", "A U can give moments to a compound with one d electron that really has none, as it does the metal SrVO₃, and VO₂, whose ions really pair."], "caution": "Some of these results are doubtful; see the notes after them.", "values": {"magnetic_order": "antiferromagnetic", "kind_of_order_is_decided_in_this_method": true, "net_moment_μB_per_formula_unit": 0.0, "site_moments_μB": {"Ti": [0.9, -0.9]}, "list_of_orders": [{"order": "the ground state's order (spins opposed in all of the Ti–Ti pairs at 7.59 Å and none at 7.68 Å)", "energy_meV_per_magnetic_atom": -0.6}, {"order": "spins opposed in all of the Ti–Ti pairs at 7.59 Å and all at 7.68 Å", "energy_meV_per_magnetic_atom": -0.4}, {"order": "spins opposed in none of the Ti–Ti pairs at 7.59 Å and half at 7.68 Å", "energy_meV_per_magnetic_atom": -0.2}, {"order": "spins opposed in all of the Ti–Ti pairs at 7.59 Å and half at 7.68 Å", "energy_meV_per_magnetic_atom": 0.0}, {"order": "parallel spins", "energy_meV_per_magnetic_atom": 0}]}, "structure": {"cell": {"a": 7.589, "b": 7.818, "c": 13.422, "beta": 125.39}, "sites": [["Rb", "4e", 0.2712, 0.0674, 0.7494], ["Ga", "2a", 0, 0, 0], ["Ti", "2d", 0.5, 0, 0.5], ["Br", "4e", 0.1953, -0.0002, 0.2672], ["Br", "4e", 0.2534, 0.684, 0.0368], ["Br", "4e", 0.3517, 0.221, 0.0314]], "relaxed_in": "r²SCAN+U+rVV10 (U = 1.4 eV on Ti)", "starting_structure": "a calculated one from the Alexandria database"}, "ground_state": {"method": "r²SCAN+U+rVV10", "program": "dft", "energy_above_hull_meV_per_atom": 56}, "notes_on_the_results": {"notes": ["By their coarse meshes of k-points, the list's energies can be several meV off.", "Spins are opposed in all of the Ti–Ti pairs at 7.59 Å and in none at 7.68 Å. The spins form alternating (1 0 −2) layers, 6.3 Å apart. With its spins parallel, the net moment is 1.00 μB per formula unit, which counts the spin outside the spheres too. The spins lie 7.6 Å or more apart and hardly couple, so they would be paramagnetic at all but the lowest temperatures.", "This is the lowest state found from seven collinear starts. The list's distances and energies, per Ti, are from rougher runs with fewer k-points, on the structure relaxed from parallel spins. With the full k-points, and relaxed only where that promised a gain, this state lies 0.6 meV per Ti below parallel spins. Relaxing this order promised next to no gain, so its structure is the one to which the parallel start relaxed. The list leaves out further states, from +0.1 up.", "The electrons with a U may settle in several states, and this is the lowest that a search found in this cell."]}}